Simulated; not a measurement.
{"title": "Selective deposition: binding and first reactions of Hf(OtBu)₄ [tetrakis(tert-butoxo)hafnium] on β-Si₃N₄(0001) with 6.0 OH and 6.0 NH per nm²", "notation": "A star marks what is bound to the surface. OtBu is tert-butoxo.", "series": [{"series": "Selective deposition: Hf(OtBu)₄ [tetrakis(tert-butoxo)hafnium] on each surface", "what_changes": "the surface"}, {"series": "Selective deposition: each precursor on β-Si₃N₄(0001) with 6.0 OH and 6.0 NH per nm²", "what_changes": "the precursor"}], "method": {"slab": "The slab was cut from the bulk crystal, with five atomic planes. Its lowest layers are held at the bulk's places, and their cut bonds are capped with H. Its top was annealed with the learned potential PET-MAD-S 1.6, and r²SCAN+rVV10 then chose among several forms. For this record DFT relaxed all but the 60 held atoms of the slab's 150 (Si₄₅N₆₀H₃₆O₉), in a periodic cell of 13.16 by 13.16 Å at 120° (1.50 nm²) that is 30 Å high.", "dft": "Plane-wave PAW DFT, with a cutoff of 540 eV (around which the plane waves fade out), the Γ point alone, Gaussian smearing of 0.01 eV and a dipole correction. Each gas is one molecule in a box, at the same cutoff. Structures were converged on r²SCAN+rVV10's own forces, to 0.03 eV/Å unless a doubt says otherwise, by our optimiser, in which a learned potential only chooses the next point. Each energy is then a single point with a search for lower electronic states, magnetic ones included. The values in HSE06-D3(BJ), optB88-vdW, rev-vdW-DF2 and ωB97M-V are such single points on r²SCAN+rVV10's structures, and not those methods' own minima or saddles.", "search_for_poses": "Poses of the whole molecule were proposed by the learned potential PET-MAD-S 1.6.0 and another learned potential, from 240 starts and by brief heating. DFT relaxed 6 of the lowest. The bound state is the lowest that stayed whole, of those and of the reactions' own starts, and a lower one may exist.", "search_for_reactions": "The sorts of reaction were chosen by rule, from the molecule's groups and the face's sites. Each was searched with the potential PET-MAD (PET-MAD-S 1.6, learned from r²SCAN without spin), with D3(BJ) added, from many docked starts at a few sites of each kind and from the lowest poses, by climbing from half-made bonds and by driving them. A second search with a learned potential proposed further paths. DFT followed the likeliest paths of the likeliest sorts, going by their tops and by how firmly their products are held. A product is its own path's, where one was joined, and a lower one may lie at another site. A saddle has a negative curvature in DFT, and was followed down on both sides. No barrier was searched for between the gas, the bound state and a path's own start. A lower path, or another reaction altogether, may exist.", "warnings": "The optimiser's points go through the program's interface for dynamics, which can warn of a trajectory's energy whenever the search jumps to an unrelated structure. A real change of electronic state at a given structure shows against its single point, and is then listed as a doubt.", "states": "All of these are r²SCAN+rVV10's, unless a key names another method. An atom's number is its place in the cell, and a bonded neighbour is any atom within about 1.3 times the sum of the covalent radii, which at a saddle can be a mere contact. Energies count from the surface before the step, with any arriving gas far away. An imaginary wavenumber is from DFT's curvature along a direction that the optimiser's model gave, so its size is a lower limit. A slab's gap and edges are those of the whole thin slab at its k-points, surface states and underside included, so they aren't the material's own. Where a molecule has no bound empty level, its LUMO is a state of its box. The dipole is the whole cell's, and is positive where its positive end is on top. Lists of vibrations hold the other atoms still, and so can give a smaller imaginary one. Positions are those of the molecule and the atoms that hold it, with the vacuum along +z."}, "known_errors": ["This method's transition states missed our check against measurements: r²SCAN+rVV10 put 18 of 19, mostly of small molecules on silicon and metals, lower against the gas than experiments do, and was off by 0.38 eV on average (76% of their mean size, or 3.7 decades in a rate at 250 °C), and rev-vdW-DF2 by 0.30 eV (59%). A second check judged r²SCAN+rVV10's mean errors by pass marks that we fixed beforehand. Its measurements are mostly of small molecules, and its desorptions mostly of weakly bound ones, near 200 K. The 55 free-energy barriers to desorption from metals were 22% off, mostly too high, which passes, but is no better than guessing one value for all (rev-vdW-DF2 was 30% off, mostly too low, and misses). Without Au and Ag r²SCAN+rVV10's error is 32%, which would miss. The 31 on bare oxides and graphite were 18% off, which passes (rev-vdW-DF2 was 29% off, and misses). The 20 prefactors of desorption were 1.5 decades off, mostly too high, which only just passes, but is no better than guessing one value for all. The 16 free-energy barriers to a first reaction on metals were 26% off, mostly too low, which misses (rev-vdW-DF2 was 26% off, mostly too low, and misses). The 14 free-energy barriers to a layer's decomposition on metals were 51% off, mostly too high, which misses, and is no better than guessing one value for all (rev-vdW-DF2 was 50% off, and misses). The worst was four times too high, in a perfect layer that left its fragments no free site, and 3 more layers gave no value. The 10 chances that a precursor reacts at a collision were 4.2 decades off, too high in 8, which misses, and is no better than guessing one value for all (rev-vdW-DF2 was 4.0 decades off, too high in 8, and misses). About half of those references are our estimates from the dose that saturates a face, whereas the calculation is for its best site. The 12 chances that H₂ or CH₄ reacts at a collision with a metal were 1.6 decades off, too high in 12, which passes (rev-vdW-DF2 was 1.0 decades off, too high in 10, and passes). The 43 full layers' densities were 27% off, which misses. On metals the outcome was right for 42 of 43 molecules that react on heating, and 18 of 27 that leave whole, which misses. Another 5 of its slowest cases hadn't ended. No rate was checked for a precursor of Mo, Ru or Hf, on a native oxide, or for any precursor on a layer.", "In r²SCAN+rVV10, 39 bound states moved by 0.02 eV on average (1% of the binding), and by 0.2 eV at most. The tops of 34 fastest reactions moved by 0.11 eV (11% of the barrier): four were lower by 0.1 to 0.5 eV, and three were higher, the worst by 0.8 and 1.2 eV. Once a slower reaction's top fell by 0.5 eV, which made it the fastest. Both searches share their potentials and their rules for sites, so they can miss the same path.", "Outside the rates, energies are electronic ones, extrapolated to no smearing, with no zero-point, thermal or entropy terms and no spin–orbit coupling. They hold for this slab and coverage, and the slab's size wasn't varied for this case.", "The face is one ideal slab, without steps, defects or impurities other than any that its description names, and it carries one such molecule in each cell.", "These are calculated steps on ideal slabs, and no forecast of whether or where a film grows, even where the methods agree. A rule that we built on such steps called 22 of 50 published cases of selective deposition rightly (44%), where always saying “no selectivity” gets 25.", "The hydroxylated Si₃N₄ slab isn't in its lowest form. The values here count from the slab as it was prepared, unless they say otherwise."], "binding": {"value": {"quantity": "adsorption energy, which is negative where it binds. With its sign turned it's the barrier to desorption, if none lies in the way of adsorption", "eV": {"r²SCAN+rVV10": -1.08, "HSE06-D3(BJ)": -1.08, "optB88-vdW": -1.35, "rev-vdW-DF2": -0.84, "ωB97M-V": -1.19}, "agreement": "The slab's 5 methods with dispersion agree on the sign, and span 0.51 eV, or 47% of r²SCAN+rVV10's value."}, "relaxed_poses_above_the_lowest_in_r²SCAN+rVV10_eV": "0.00, 0.00, 0.04, 0.06, 0.10, 0.25. These are the relaxations' own energies, before any search for a lower magnetic state.", "held_by": "2 hydrogen bonds between its O and the face's H", "shortest_distances_Å": {"its O to the face's H": 1.71}, "its_most_stretched_bond": "Hf–O, by 4%", "states": {"the surface alone": {"bonded_neighbours_Å": {"H136": "O133 0.97", "H143": "O140 0.97"}, "bader_charges_e": {"H136": 0.61, "H143": 0.61}, "gap_eV": {"r²SCAN+rVV10": 4.69, "HSE06-D3(BJ)": 5.07}, "band_edges_from_the_vacuum_eV": {"r²SCAN+rVV10": {"highest_filled": -6.61, "lowest_empty": -1.92}, "HSE06-D3(BJ)": {"highest_filled": -7.25, "lowest_empty": -2.17}}, "dipole_e_Å": -1.2}, "the free molecule": {"bonded_neighbours_Å": {"Hf151": "O156 1.92, O198 1.92, O170 1.92, O184 1.92", "O170": "C167 1.41, Hf151 1.92", "O184": "C181 1.41, Hf151 1.92"}, "bader_charges_e": {"Hf151": 2.64, "O170": -1.27, "O184": -1.26}, "homo_lumo_gap_eV": {"r²SCAN+rVV10": 5.77, "HSE06-D3(BJ)": 6.29}}, "the bound molecule": {"bonded_neighbours_Å": {"H136": "O133 0.97", "H143": "O140 0.99", "Hf151": "O156 1.90, O198 1.91, O184 1.96, O170 2.00", "O170": "C167 1.46, Hf151 2.00", "O184": "C181 1.44, Hf151 1.96"}, "bader_charges_e": {"H136": 0.64, "H143": 0.67, "Hf151": 2.62, "O170": -1.22, "O184": -1.23, "sum over the atoms from the gas": 0.09}, "gap_eV": {"r²SCAN+rVV10": 4.68, "HSE06-D3(BJ)": 5.07}, "dipole_e_Å": 0.01}}, "vibrations": {"method": "r²SCAN+rVV10, harmonic, with imaginary wavenumbers written as negative", "moving_atoms": "C16H38HfO4", "zero_point_energy_less_the_reactants_eV": 0.06, "wavenumbers_per_cm": [3582, 3159, 3126, 3125, 3122, 3122, 3122, 3119, 3116, 3112, 3110, 3107, 3107, 3107, 3104, 3104, 3101, 3101, 3101, 3099, 3098, 3097, 3096, 3087, 3079, 3075, 3034, 3031, 3030, 3029, 3024, 3023, 3023, 3021, 3018, 3014, 3004, 2997, 1511, 1509, 1505, 1504, 1494, 1494, 1493, 1492, 1490, 1489, 1488, 1486, 1478, 1476, 1474, 1473, 1471, 1470, 1465, 1464, 1461, 1460, 1460, 1457, 1412, 1410, 1407, 1402, 1386, 1383, 1381, 1380, 1379, 1376, 1375, 1372, 1263, 1261, 1258, 1254, 1254, 1253, 1252, 1249, 1217, 1191, 1185, 1182, 1057, 1050, 1049, 1045, 1045, 1044, 1043, 1042, 1042, 1012, 975, 957, 956, 952, 950, 937, 918, 918, 915, 914, 912, 912, 911, 909, 888, 800, 796, 795, 772, 766, 653, 574, 559, 542, 532, 490, 481, 480, 473, 468, 465, 465, 461, 457, 385, 370, 362, 359, 358, 355, 353, 349, 329, 319, 305, 299, 296, 285, 283, 279, 274, 274, 271, 258, 241, 235, 231, 205, 170, 165, 145, 139, 130, 124, 111, 96, 91, 87, 83, 78, 71, 67, 62, 54, 49, 42, 41, 37, 22, 19, 17]}, "positions_Å": "O133 15.28 24.31 14.37; H136 14.93 23.55 14.85; O140 10.89 23.97 14.26; H143 11.26 23.79 15.15; Hf151 13.13 22.51 17.45; C152 13.77 23.89 21.35; C153 13.24 22.59 20.75; C154 11.81 22.33 21.19; C155 14.14 21.42 21.15; O156 13.26 22.71 19.33; H157 13.77 23.84 22.44; H158 14.78 24.09 21.01; H159 13.13 24.73 21.04; H160 11.16 23.16 20.90; H161 11.75 22.23 22.28; H162 11.43 21.42 20.74; H163 13.79 20.50 20.67; H164 14.13 21.28 22.23; H165 15.17 21.60 20.83; C166 11.08 25.23 18.52; C167 11.85 25.32 17.21; C168 13.24 25.90 17.42; C169 11.06 26.18 16.22; O170 12.00 23.97 16.68; H171 11.63 24.63 19.24; H172 10.93 26.23 18.94; H173 10.10 24.78 18.35; H174 13.80 25.91 16.48; H175 13.19 26.93 17.78; H176 13.80 25.32 18.16; H177 10.08 25.73 16.03; H178 10.90 27.17 16.65; H179 11.59 26.31 15.28; C180 17.30 22.85 16.13; C181 16.28 22.44 17.20; C182 16.42 20.97 17.54; C183 16.49 23.32 18.43; O184 14.94 22.65 16.70; H185 18.31 22.67 16.50; H186 17.17 22.26 15.23; H187 17.19 23.91 15.90; H188 16.23 20.35 16.66; H189 15.71 20.69 18.33; H190 17.43 20.74 17.91; H191 17.50 23.20 18.82; H192 16.35 24.37 18.16; H193 15.77 23.07 19.21; C194 11.32 19.29 18.66; C195 11.92 19.46 17.27; C196 10.88 19.12 16.21; C197 13.17 18.61 17.11; O198 12.28 20.84 17.11; H199 11.02 18.25 18.82; H200 12.06 19.55 19.42; H201 10.45 19.93 18.78; H202 10.54 18.09 16.32; H203 11.31 19.24 15.21; H204 10.03 19.79 16.29; H205 12.92 17.55 17.17; H206 13.89 18.83 17.90; H207 13.65 18.81 16.15"}, "reactions": [{"sort": "exchange of its OtBu with the face's O–H", "equation": "O–H* + Hf(OtBu)₄ → O–Hf(OtBu)₃* + tBuOH", "reacting_bonds": {"where_the_path's_search_began": "at an OH bonded to one Si, with that group's own hydrogen", "bonds_to_form": ["H150–O170", "Hf151–O147"], "bonds_to_break": ["O147–H150"], "bonds_free_to_break_or_stay": ["Hf151–O170"]}, "outcome": "One saddle was found on the path.", "values": [{"quantity": "barrier, from the bound molecule to the highest saddle", "eV": {"r²SCAN+rVV10": 0.33, "HSE06-D3(BJ)": 0.42, "optB88-vdW": 0.42, "rev-vdW-DF2": 0.43, "ωB97M-V": 0.35}, "agreement": "The slab's 5 methods with dispersion span 0.10 eV, or 30% of r²SCAN+rVV10's value."}, {"quantity": "energy of the highest saddle, from the reactants apart", "eV": {"r²SCAN+rVV10": -0.75, "HSE06-D3(BJ)": -0.66, "optB88-vdW": -0.93, "rev-vdW-DF2": -0.41, "ωB97M-V": -0.84}, "agreement": "The slab's 5 methods with dispersion agree on the sign, and span 0.52 eV, or 69% of r²SCAN+rVV10's value."}, {"quantity": "reaction energy with all the products on the surface, from the reactants apart", "eV": {"r²SCAN+rVV10": -1.64, "HSE06-D3(BJ)": -1.62, "optB88-vdW": -1.87, "rev-vdW-DF2": -1.27, "ωB97M-V": -1.83}, "agreement": "The slab's 5 methods with dispersion agree on the sign, and span 0.60 eV, or 37% of r²SCAN+rVV10's value."}, {"quantity": "reaction energy with the by-product in the gas, from the reactants apart", "eV": {"r²SCAN+rVV10": -0.93, "HSE06-D3(BJ)": -1.06, "optB88-vdW": -1.11, "rev-vdW-DF2": -0.78, "ωB97M-V": -1.02}, "agreement": "The slab's 5 methods with dispersion agree on the sign, and span 0.33 eV, or 35% of r²SCAN+rVV10's value."}, {"quantity": "desorption energy of the by-product, which includes the surface's relaxation afterwards, with no barrier searched for", "eV": {"r²SCAN+rVV10": 0.71, "HSE06-D3(BJ)": 0.56, "optB88-vdW": 0.76, "rev-vdW-DF2": 0.49, "ωB97M-V": 0.81}, "agreement": "The slab's 5 methods with dispersion agree on the sign, and span 0.32 eV, or 45% of r²SCAN+rVV10's value."}], "states": [{"state": "the path's start", "is": "a minimum", "energy_eV": -1.02, "lengths_Å": {"H150–O170": 2.34, "Hf151–O147": 2.73, "O147–H150": 0.97, "Hf151–O170": 1.95}, "bonded_neighbours_Å": {"O147": "H150 0.97, Si93 1.66", "H150": "O147 0.97", "Hf151": "O156 1.91, O184 1.92, O170 1.95, O198 2.05", "O170": "C167 1.43, Hf151 1.95"}, "bader_charges_e": {"O147": -1.48, "H150": 0.62, "Hf151": 2.64, "O170": -1.23, "sum over the atoms from the gas": 0.06}, "gap_eV": {"r²SCAN+rVV10": 4.68, "HSE06-D3(BJ)": 5.07}, "dipole_e_Å": -0.46}, {"state": "the saddle", "is": "a saddle", "energy_eV": -0.75, "lengths_Å": {"H150–O170": 1.24, "Hf151–O147": 2.4, "O147–H150": 1.18, "Hf151–O170": 2.09}, "angles_deg": {"O147–H150–O170": 144, "Hf151–O170–H150": 83, "H150–O147–Hf151": 71, "O170–Hf151–O147": 61}, "imaginary_wavenumber_per_cm": 780, "bonded_neighbours_Å": {"O147": "H150 1.18, Si93 1.63, Hf151 2.40", "H150": "O147 1.18, O170 1.24, Hf151 2.31", "Hf151": "O156 1.90, O184 1.92, O198 2.01, O170 2.09, O147 2.40, H150 2.31", "O170": "H150 1.24, C167 1.45, Hf151 2.09"}, "bader_charges_e": {"O147": -1.55, "H150": 0.64, "Hf151": 2.65, "O170": -1.22}, "gap_eV": {"r²SCAN+rVV10": 4.68, "HSE06-D3(BJ)": 5.07}, "dipole_e_Å": -0.09}, {"state": "the path's end", "is": "a minimum", "energy_eV": -1.64, "lengths_Å": {"H150–O170": 0.96, "Hf151–O147": 2.02, "O147–H150": 3.35, "Hf151–O170": 2.29}, "bonded_neighbours_Å": {"O147": "Si93 1.63, Hf151 2.02", "H150": "O170 0.96", "Hf151": "O156 1.93, O184 1.95, O198 2.01, O147 2.02, O170 2.29", "O170": "H150 0.96, C167 1.48, Hf151 2.29"}, "bader_charges_e": {"O147": -1.54, "H150": 0.6, "Hf151": 2.69, "O170": -1.17}, "gap_eV": {"r²SCAN+rVV10": 4.68, "HSE06-D3(BJ)": 5.07}, "dipole_e_Å": -0.14}, {"state": "the surface after the step", "is": "a minimum", "lengths_Å": {"Hf151–O147": 1.98}, "bonded_neighbours_Å": {"O147": "Si93 1.62, Hf151 1.98", "Hf151": "O184 1.90, O156 1.90, O198 1.96, O147 1.98"}, "bader_charges_e": {"O147": -1.53, "Hf151": 2.63}, "gap_eV": {"r²SCAN+rVV10": 4.68, "HSE06-D3(BJ)": 5.07}, "band_edges_from_the_vacuum_eV": {"r²SCAN+rVV10": {"highest_filled": -5.4, "lowest_empty": -0.72}, "HSE06-D3(BJ)": {"highest_filled": -6.05, "lowest_empty": -0.98}}, "dipole_e_Å": -0.2}, {"state": "the leaving gas", "is": "a molecule of C₄H₁₀O", "lengths_Å": {"H150–O170": 0.96}, "bonded_neighbours_Å": {"H150": "O170 0.96", "O170": "H150 0.96, C167 1.44"}, "bader_charges_e": {"H150": 0.55, "O170": -1.11}, "homo_lumo_gap_eV": {"r²SCAN+rVV10": 6.23, "HSE06-D3(BJ)": 6.82}}], "vibrations_at_its_top": {"method": "r²SCAN+rVV10, harmonic, with imaginary wavenumbers written as negative", "moving_atoms": "C16H38HfO5", "zero_point_energy_less_the_reactants_eV": 0.03, "wavenumbers_per_cm": [3248, 3160, 3152, 3144, 3143, 3137, 3137, 3133, 3129, 3124, 3116, 3115, 3113, 3112, 3110, 3108, 3105, 3103, 3099, 3099, 3099, 3093, 3091, 3091, 3089, 3042, 3036, 3035, 3032, 3031, 3026, 3026, 3022, 3021, 3018, 3017, 3016, 1733, 1517, 1516, 1509, 1504, 1500, 1495, 1495, 1492, 1491, 1487, 1486, 1483, 1481, 1480, 1477, 1476, 1471, 1469, 1466, 1464, 1463, 1458, 1457, 1455, 1416, 1410, 1406, 1403, 1391, 1386, 1381, 1380, 1378, 1376, 1376, 1373, 1272, 1265, 1264, 1258, 1257, 1256, 1250, 1242, 1217, 1199, 1189, 1183, 1174, 1059, 1054, 1049, 1047, 1045, 1043, 1040, 1039, 1037, 1034, 991, 966, 964, 956, 956, 947, 923, 923, 919, 918, 916, 911, 911, 906, 892, 833, 799, 791, 781, 763, 735, 556, 553, 546, 528, 512, 488, 486, 481, 476, 466, 462, 460, 401, 397, 389, 377, 374, 365, 360, 350, 331, 322, 321, 308, 307, 303, 293, 289, 281, 273, 269, 268, 259, 258, 256, 239, 217, 210, 196, 184, 169, 163, 155, 149, 143, 135, 127, 116, 110, 99, 95, 85, 78, 73, 69, 60, 55, 44, 36, 22, 17, -752]}, "positions_Å": {"the saddle": "Si93 7.74 8.97 13.08; O147 6.98 8.94 14.52; H150 6.07 9.27 15.20; Hf151 7.68 8.99 16.82; C152 9.84 5.64 17.27; C153 8.41 5.95 17.71; C154 8.36 6.23 19.20; C155 7.45 4.83 17.34; O156 7.98 7.13 17.01; H157 10.20 4.74 17.76; H158 9.87 5.50 16.19; H159 10.50 6.47 17.54; H160 9.01 7.07 19.46; H161 8.69 5.35 19.76; H162 7.34 6.47 19.51; H163 6.43 5.08 17.67; H164 7.74 3.90 17.82; H165 7.44 4.68 16.26; C166 4.56 8.35 18.21; C167 4.43 8.84 16.78; C168 3.38 9.93 16.70; C169 4.19 7.64 15.88; O170 5.69 9.44 16.36; H171 4.72 9.18 18.88; H172 3.63 7.85 18.50; H173 5.38 7.64 18.31; H174 2.39 9.54 16.93; H175 3.63 10.72 17.42; H176 3.33 10.38 15.72; H177 4.17 7.91 14.82; H178 4.97 6.89 16.04; H179 3.23 7.17 16.11; C180 6.45 11.35 19.76; C181 7.39 10.16 19.93; C182 8.71 10.62 20.56; C183 6.79 9.10 20.85; O184 7.64 9.60 18.64; H185 6.22 11.79 20.73; H186 6.91 12.12 19.14; H187 5.52 11.04 19.29; H188 9.21 11.37 19.96; H189 9.39 9.77 20.69; H190 8.51 11.04 21.55; H191 6.58 9.54 21.83; H192 5.86 8.70 20.45; H193 7.49 8.28 20.99; C194 11.42 11.15 15.91; C195 10.31 10.71 16.85; C196 9.60 11.95 17.38; C197 10.92 9.85 17.96; O198 9.34 9.90 16.13; H199 12.01 11.95 16.37; H200 12.10 10.33 15.67; H201 11.00 11.55 14.98; H202 10.27 12.53 18.03; H203 8.71 11.68 17.94; H204 9.30 12.59 16.54; H205 11.65 10.42 18.53; H206 11.43 8.99 17.51; H207 10.15 9.48 18.64", "the surface after the step": "Si93 7.71 8.95 13.01; O147 6.78 8.91 14.34; Hf151 7.28 8.90 16.25; C152 8.56 5.61 17.88; C153 7.08 5.95 17.71; C154 6.42 6.20 19.06; C155 6.36 4.85 16.95; O156 6.99 7.15 16.95; H157 8.69 4.68 18.43; H158 9.03 5.50 16.90; H159 9.07 6.41 18.43; H160 6.93 7.02 19.58; H161 6.47 5.31 19.69; H162 5.38 6.47 18.92; H163 5.31 5.12 16.80; H164 6.40 3.91 17.50; H165 6.84 4.70 15.98; C180 3.80 10.28 17.18; C181 5.09 10.72 17.87; C182 5.23 12.23 17.83; C183 5.16 10.19 19.30; O184 6.19 10.16 17.15; H185 2.93 10.66 17.71; H186 3.77 10.65 16.16; H187 3.73 9.19 17.16; H188 5.20 12.59 16.80; H189 6.18 12.54 18.28; H190 4.42 12.71 18.39; H191 4.34 10.59 19.90; H192 5.09 9.10 19.30; H193 6.10 10.48 19.76; C194 11.22 9.05 17.60; C195 10.10 10.03 17.27; C196 10.66 11.27 16.58; C197 9.34 10.41 18.53; O198 9.18 9.38 16.36; H199 11.91 9.49 18.32; H200 10.80 8.13 18.03; H201 11.79 8.78 16.70; H202 11.38 11.78 17.22; H203 9.85 11.97 16.34; H204 11.17 11.00 15.65; H205 9.99 10.91 19.24; H206 8.92 9.52 19.00; H207 8.52 11.10 18.28"}}, {"sort": "exchange of its OtBu with the face's N–H", "equation": "N–H* + Hf(OtBu)₄ → N–Hf(OtBu)₃* + tBuOH", "outcome": "DFT joined no sound path from the reactants to the product. A further search near the proposed top found a saddle.", "doubts": ["Some of these results are doubtful; see the notes after them."], "values": [{"quantity": "barrier, from the bound molecule to the highest saddle", "eV": {"r²SCAN+rVV10": 1.65, "HSE06-D3(BJ)": 1.7, "optB88-vdW": 1.68, "rev-vdW-DF2": 1.67, "ωB97M-V": 1.7}, "agreement": "The slab's 5 methods with dispersion span 0.05 eV, or 3% of r²SCAN+rVV10's value."}, {"quantity": "energy of the highest saddle, from the reactants apart", "eV": {"r²SCAN+rVV10": 0.57, "HSE06-D3(BJ)": 0.62, "optB88-vdW": 0.34, "rev-vdW-DF2": 0.83, "ωB97M-V": 0.51}, "agreement": "The slab's 5 methods with dispersion agree on the sign, and span 0.49 eV, or 86% of r²SCAN+rVV10's value."}, {"quantity": "reaction energy with the by-product in the gas, from the reactants apart", "eV": {"r²SCAN+rVV10": -0.33, "HSE06-D3(BJ)": -0.39, "optB88-vdW": -0.41, "rev-vdW-DF2": -0.04, "ωB97M-V": -0.47}, "agreement": "The slab's 5 methods with dispersion agree on the sign, and span 0.43 eV, or 130% of r²SCAN+rVV10's value."}], "states": [{"state": "the saddle", "lengths_Å": {"H130–O156": 1.2, "Hf151–N97": 4.17, "N97–H130": 1.36, "Hf151–N100": 4.0, "Hf151–O156": 2.22}, "imaginary_wavenumber_per_cm": 1013, "bonded_neighbours_Å": {"N97": "Si86 1.68, Si70 1.70", "N100": "H124 1.02, Si88 1.73, Si64 1.74", "H130": "O156 1.20", "Hf151": "O184 1.91, O170 1.92, O198 1.96, O156 2.22, O146 2.28", "O156": "H130 1.20, C153 1.49, Hf151 2.22"}, "bader_charges_e": {"N97": -2.23, "N100": -1.99, "H130": 0.57, "Hf151": 2.67, "O156": -1.2}, "gap_eV": {"r²SCAN+rVV10": 4.68, "HSE06-D3(BJ)": 5.07}, "dipole_e_Å": -0.55}, {"state": "the surface after the step", "is": "a minimum", "lengths_Å": {"Hf151–N103": 2.26}, "bonded_neighbours_Å": {"N103": "Si93 1.68, Si67 1.70, Hf151 2.26", "Hf151": "O198 1.90, O170 1.93, O184 2.00, O141 2.46, N103 2.26"}, "bader_charges_e": {"N103": -2.29, "Hf151": 2.65}, "gap_eV": {"r²SCAN+rVV10": 4.68, "HSE06-D3(BJ)": 5.06}, "band_edges_from_the_vacuum_eV": {"r²SCAN+rVV10": {"highest_filled": -5.84, "lowest_empty": -1.17}, "HSE06-D3(BJ)": {"highest_filled": -6.51, "lowest_empty": -1.44}}, "dipole_e_Å": -0.57, "other_bonds_since_the_reactants": "O141–Hf151 formed"}], "notes_on_the_results": {"doubts": ["Its saddle is that of one stage of the reaction, and wasn't joined to the reactants and the product, so a higher one may lie on the way."]}}], "rates": {"about": "Rates are by transition-state theory, from each named method's energies on r²SCAN+rVV10's structures, with a value for each temperature. The spread is the range of the methods' logarithms. rev-vdW-DF2 and optB88-vdW are close kin, so their agreement shows little. Gases are ideal, with their translation, rigid rotation, symmetry number and spin. Calculated vibrations are r²SCAN+rVV10's harmonic ones, of the whole molecule and of the surface's light atoms that it engages. A small imaginary one counts as real, and any under 50 cm⁻¹ is raised to that. Estimated vibrations come from a rule of ours, which turns a gas's rigid motions into soft vibrations and is fitted to calculated ones, so their prefactors are only typical ones. On 919 calculated states, most of them outside that fit, it misses the free energy's thermal part by 12% on average (about 13-fold in a rate at 280 °C), and by far more with bulky ligands, so it's shifted to match a like calculated state where there is one. Every site is taken to cover 0.2 nm², to match the calculated one, to ignore its neighbours and to trap each molecule that strikes it while it's empty. Desorption follows from that by detailed balance. “At once” marks a constant over kT/h, about 10¹³ s⁻¹, where this theory fails and no spread is given. A reaction's rate is how fast an unreacted site is converted for good, if that were its only reaction. A product can fall back until its by-product leaves, or until a further step uses it up, which is assumed to take a second. Only the time that a site spends unreacted is counted, so a rate can exceed that step's. The rate includes the wait for a molecule, so it can't exceed the collisions, and methods that all reach that limit may still differ on the barrier. Tunnelling, other conformers and a weakly bound molecule's free gliding are left out, so the spread isn't the whole error. These are single steps on an ideal face, and not rates of growth.", "celsius": [150, 250, 350, 450], "gas_pressure_Pa": 10, "log10_collisions_with_a_site_per_second": [4.1, 4.0, 4.0, 4.0], "the_whole_molecule": {"vibrations": "calculated", "entropy_of_adsorption_J_per_mol_K_at_250_C_and_1_bar": -259, "desorption": {"log10_prefactor_per_second_at_250_C": 21.3, "arrhenius_activation_energy_eV_at_250_C": {"r²SCAN+rVV10": 0.98, "optB88-vdW": 1.25, "HSE06-D3(BJ)": 0.99, "ωB97M-V": 1.1}, "log10_rate_constant_per_second": {"r²SCAN+rVV10": [9.6, 11.8, "at once", "at once"], "rev-vdW-DF2": [12.4, "at once", "at once", "at once"], "optB88-vdW": [6.4, 9.2, 11.2, 12.5], "HSE06-D3(BJ)": [9.6, 11.8, "at once", "at once"], "ωB97M-V": [8.2, 10.7, 12.4, "at once"], "spread": [6.0, null, null, null]}}, "log10_share_of_sites_taken_if_it_did_not_react": {"r²SCAN+rVV10": [-5.5, -7.8, -9.4, -10.5], "rev-vdW-DF2": [-8.3, -10.1, -11.3, -12.1], "optB88-vdW": [-2.3, -5.2, -7.2, -8.6], "HSE06-D3(BJ)": [-5.5, -7.8, -9.3, -10.4], "ωB97M-V": [-4.1, -6.7, -8.4, -9.7], "spread": [6.0, 4.9, 4.1, 3.5]}}, "reactions": [{"equation": "O–H* + Hf(OtBu)₄ → O–Hf(OtBu)₃* + tBuOH", "vibrations": "calculated", "over_its_transition_state_from_the_bound_molecule": {"log10_prefactor_per_second_at_250_C": 10.7, "arrhenius_activation_energy_eV_at_250_C": {"r²SCAN+rVV10": 0.27, "rev-vdW-DF2": 0.37, "optB88-vdW": 0.36, "HSE06-D3(BJ)": 0.36, "ωB97M-V": 0.29}, "log10_rate_constant_per_second": {"r²SCAN+rVV10": [7.5, 8.1, 8.6, 8.9], "rev-vdW-DF2": [6.3, 7.1, 7.7, 8.1], "optB88-vdW": [6.5, 7.3, 7.8, 8.2], "HSE06-D3(BJ)": [6.4, 7.3, 7.8, 8.2], "ωB97M-V": [7.3, 7.9, 8.4, 8.7], "spread": [1.2, 1.0, 0.9, 0.8]}}, "log10_reverse_rate_constant_per_second": {"r²SCAN+rVV10": [2.5, 4.3, 5.5, 6.4], "rev-vdW-DF2": [2.8, 4.5, 5.7, 6.6], "optB88-vdW": [1.8, 3.7, 5.1, 6.0], "HSE06-D3(BJ)": [1.7, 3.6, 5.0, 5.9], "ωB97M-V": [1.2, 3.3, 4.7, 5.7], "spread": [1.6, 1.2, 1.0, 0.9]}, "desorption_of_its_by_product": {"log10_rate_constant_per_second": {"r²SCAN+rVV10": [12.3, "at once", "at once", "at once"], "rev-vdW-DF2": ["at once", "at once", "at once", "at once"], "optB88-vdW": [11.7, "at once", "at once", "at once"], "HSE06-D3(BJ)": ["at once", "at once", "at once", "at once"], "ωB97M-V": [11.1, 12.7, "at once", "at once"]}}, "log10_chance_that_a_colliding_molecule_reacts_before_it_leaves": {"r²SCAN+rVV10": [-2.1, -3.7, -4.8, -5.6], "rev-vdW-DF2": [-6.1, -7.0, -7.6, -8.0], "optB88-vdW": [-0.3, -2.0, -3.3, -4.3], "HSE06-D3(BJ)": [-3.1, -4.6, -5.5, -6.2], "ωB97M-V": [-1.0, -2.8, -4.0, -4.9], "spread": [5.8, 5.0, 4.3, 3.7]}, "log10_rate_per_site_per_second_if_it_were_the_only_reaction": {"r²SCAN+rVV10": [2.0, 0.3, -0.8, -1.6], "rev-vdW-DF2": [-2.1, -3.0, -3.6, -4.0], "optB88-vdW": [3.8, 2.1, 0.7, -0.3], "HSE06-D3(BJ)": [1.0, -0.5, -1.5, -2.2], "ωB97M-V": [3.1, 1.2, -0.1, -1.0], "spread": [5.9, 5.1, 4.3, 3.7]}}, {"equation": "N–H* + Hf(OtBu)₄ → N–Hf(OtBu)₃* + tBuOH", "vibrations": "calculated and estimated", "over_its_transition_state_from_the_bound_molecule": {"log10_prefactor_per_second_at_250_C": 10.7, "log10_rate_constant_per_second": {"r²SCAN+rVV10": [-8.2, -4.6, -2.1, -0.4], "rev-vdW-DF2": [-8.5, -4.8, -2.3, -0.5], "optB88-vdW": [-8.6, -4.9, -2.4, -0.6], "HSE06-D3(BJ)": [-8.8, -5.1, -2.5, -0.7], "ωB97M-V": [-8.9, -5.1, -2.6, -0.7], "spread": [0.7, 0.5, 0.5, 0.3]}}, "log10_rate_per_site_per_second_if_it_were_the_only_reaction": {"r²SCAN+rVV10": [-13.7, -12.4, -11.5, -10.8], "rev-vdW-DF2": [-16.8, -14.9, -13.6, -12.6], "optB88-vdW": [-10.9, -10.1, -9.6, -9.2], "HSE06-D3(BJ)": [-14.3, -12.9, -11.9, -11.2], "ωB97M-V": [-13.0, -11.8, -11.0, -10.4], "spread": [5.9, 4.8, 4.0, 3.4]}}]}, "notes_on_the_results": {"doubts": ["The crystal's own narrow channels run straight through the slab, to its held back. Its lowest empty level lies at its back."]}, "run_times": ["placing of the adsorbate's starts, by geometry alone: 24 s on 4 vCPUs (AMD EPYC).", "relaxations with a learned potential, and not DFT, 2 runs (207 atoms): 3 to 87 s each on one shared H100.", "anneals by molecular dynamics, and relaxations with a learned potential, and not DFT, 3 runs (192 to 207 atoms): 42 to 63 s each on one shared H100.", "search for poses with the learned potential PET-MAD-S 1.6.0 and D3 (207 atoms): 5,492 s on 16 vCPUs (AMD EPYC).", "r²SCAN+rVV10 relaxation, with the learned potential PET-MAD choosing the steps, 13 runs (150 to 207 atoms): 42 to 350 s each on 16 vCPUs (AMD EPYC, Intel Xeon).", "r²SCAN+rVV10 single point, with a search for lower electronic states, 12 runs (150 to 207 atoms): 46 to 344 s each on 16 vCPUs (AMD EPYC, Intel Xeon).", "r²SCAN+rVV10 relaxation of a molecule in the DFT code, with the learned potential PET-MAD choosing the steps (57 atoms): 172 s on 16 vCPUs (AMD EPYC).", "r²SCAN+rVV10 single point of a molecule in the DFT code, with a search for lower electronic states (57 atoms): 72 s on 16 vCPUs (AMD EPYC).", "search for the step's paths with the learned potential PET-MAD and D3(BJ), 2 runs (207 atoms): 9,396 to 20,906 s each on 16 vCPUs (Intel Xeon).", "first guesses at the step's saddles with the learned potential PET-MAD and D3(BJ), 2 runs (207 atoms): 1,189 to 1,239 s each on 16 vCPUs (Intel Xeon).", "searches for saddles and their ends with a learned potential, and not DFT, 6 runs (207 atoms): 48 to 780 s each on one shared H100.", "turning groups about their bonds, with no energies, 2 runs: 5 s each on 4 vCPUs (AMD EPYC, Intel Xeon).", "checks of the proposed structures with the learned potential PET-MAD and D3(BJ), 2 runs (207 atoms): 541 to 570 s each on 8 vCPUs (AMD EPYC).", "r²SCAN+rVV10 search for saddles and their ends in the DFT code, with the learned potential PET-MAD choosing the steps, 2 runs (207 atoms): 1,006 to 2,180 s each on 32 vCPUs (AMD EPYC).", "r²SCAN+rVV10 relaxation of a molecule in the DFT code, with the learned potential PET-MAD choosing the steps, 2 runs (15 atoms): 28 to 39 s each on 8 vCPUs (AMD EPYC, Intel Xeon).", "r²SCAN+rVV10 single point of a molecule in the DFT code, with a search for lower electronic states, 2 runs (15 atoms): 52 to 175 s each on 8 vCPUs (Intel Xeon).", "rev-vdW-DF2 single point of a molecule in the DFT code, with a search for lower electronic states (57 atoms): 38 s on 16 vCPUs (AMD EPYC).", "optB88-vdW single point of a molecule in the DFT code, with a search for lower electronic states (57 atoms): 37 s on 16 vCPUs (AMD EPYC).", "HSE06-D3(BJ) single point of a molecule in the DFT code, with a search for lower electronic states (57 atoms): 13 s on one H200.", "ωB97M-V single point of a molecule in the DFT code, with a search for lower electronic states (57 atoms): 29 s on one H200.", "rev-vdW-DF2 single point of a molecule in the DFT code, with a search for lower electronic states, 2 runs (15 atoms): 32 to 34 s each on 8 vCPUs (Intel Xeon).", "optB88-vdW single point of a molecule in the DFT code, with a search for lower electronic states, 2 runs (15 atoms): 32 to 35 s each on 8 vCPUs (Intel Xeon).", "HSE06-D3(BJ) single point of a molecule in the DFT code, with a search for lower electronic states, 2 runs (15 atoms): 41 to 46 s each on 8 vCPUs (Intel Xeon).", "ωB97M-V single point of a molecule in the DFT code, with a search for lower electronic states, 2 runs (15 atoms): 90 to 108 s each on 8 vCPUs (Intel Xeon).", "rev-vdW-DF2 single point, with a search for lower electronic states, 4 runs (150 to 207 atoms): 41 to 96 s each on 16 vCPUs (AMD EPYC, Intel Xeon).", "optB88-vdW single point, with a search for lower electronic states, 4 runs (150 to 207 atoms): 40 to 177 s each on 16 vCPUs (AMD EPYC, Intel Xeon).", "HSE06-D3(BJ) single point, with a search for lower electronic states (150 atoms): 17 s on one H200.", "ωB97M-V single point, with a search for lower electronic states (150 atoms): 26 s on one H200.", "rev-vdW-DF2 single points on 4 structures in the DFT code, with a search for lower electronic states (207 atoms): 657 s on 16 vCPUs (Intel Xeon).", "optB88-vdW single points on 4 structures in the DFT code, with a search for lower electronic states (207 atoms): 278 s on 16 vCPUs (AMD EPYC).", "HSE06-D3(BJ) single points on 4 structures in the DFT code, with a search for lower electronic states (207 atoms): 2,350 s on 16 vCPUs (Intel Xeon).", "ωB97M-V single points on 4 structures in the DFT code, with a search for lower electronic states (207 atoms): 10,482 s on 16 vCPUs (Intel Xeon).", "search for the lowest product with the learned potential PET-MAD and D3(BJ) (207 atoms): 1,199 s on 16 vCPUs (Intel Xeon).", "r²SCAN+rVV10 search near a path's top in the DFT code, with the learned potential PET-MAD choosing the steps (207 atoms): 825 s on 16 vCPUs (AMD EPYC).", "HSE06-D3(BJ) single point, with a search for lower electronic states, 3 runs (192 to 207 atoms): 274 to 857 s each on 16 vCPUs (AMD EPYC, Intel Xeon).", "ωB97M-V single point, with a search for lower electronic states (207 atoms): 759 s on 16 vCPUs (AMD EPYC).", "a run of the DFT code that needed more memory, 2 runs (192 to 207 atoms): 768 to 892 s each on 16 vCPUs (AMD EPYC).", "ωB97M-V single point, with a search for lower electronic states, 2 runs (192 to 207 atoms): 591 to 1,407 s each on 32 vCPUs (AMD EPYC, Intel Xeon).", "r²SCAN+rVV10 force constants by finite differences in the DFT code, 35 runs (57 to 207 atoms): 133 to 2,307 s each on 16 vCPUs (AMD EPYC, Intel Xeon).", "r²SCAN+rVV10 force constants by finite differences in the DFT code (15 atoms): 720 s on 8 vCPUs (Intel Xeon)."]}